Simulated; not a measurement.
{"formula": "CoFe2O4", "space_group": "Imma", "property": "the elastic constants, and the bulk, shear and Young's moduli", "method": {"name": "small strains, starting from the crystal as relaxed in AM05", "program": "VASP 6.6.1", "run_in": "AM05", "as_run": ["VASP strained the relaxed crystal, in AM05."], "in_general": "The cell is strained slightly along each independent direction, its atoms are relaxed, and the elastic constants are read from the stresses, in the ground state's own method and magnetic order. The moduli are Hill's means for a dense polycrystal at 0 K. They say how a perfect crystal gives at first, and nothing of when it yields or breaks. Our DFT code, VASP or ABINIT gives the forces and stresses, and our own scripts fit the constants to them. Outside our DFT code they also relax the atoms, and they correct VASP's stress for its cutoff.", "caveats": ["The ground state's runs didn't search the filling of the open d or f shell, so a state of lower energy, perhaps with a gap, may have been missed.", "The real crystal is a cubic spinel that is mostly inverse, with Co and Fe mixed on the octahedral sites. This is an ordered model of the wholly inverse one, in Imma, whose a and b axes lie at 45° to the cube's."]}, "notes": ["VASP strained the relaxed crystal, in AM05."], "caution": "Some of these results are doubtful; see the notes after them.", "values": {"bulk_modulus_in_GPa": null, "shear_modulus_in_GPa": null, "Young's_modulus_in_GPa": null}, "structure": {"cell": {"a": 5.704, "b": 5.842, "c": 8.128}, "sites": [["Co", "4a", 0, 0, 0], ["Fe", "4c", 0.25, 0.25, 0.25], ["Fe", "4e", 0, 0.25, 0.6296], ["O", "8h", 0, 0.0087, 0.24], ["O", "8i", 0.2262, 0.25, 0.0052]], "relaxed_in": "AM05", "starting_structure": "a guess, made by putting its elements into the structure of NiFe2O4 from the Materials Project"}, "notes_on_the_results": {"notes": ["Stiffness: no reliable result. A strained cell lies 5.4 meV per atom lower than it would if its stress were linear in the strain, so the stresses give no reliable elastic constants. That can happen where a strain lets an open shell's orbitals or spins settle into another state, or where the crystal is near an instability.", "A linear fit to the stresses all the same gives, in GPa, C₁₁ = 271, C₁₂ = 138, C₁₃ = 154, C₂₂ = 282, C₂₃ = 175, C₃₃ = 257, C₄₄ = −19.9, C₅₅ = 53.1, C₆₆ = 40.6 (atoms relaxed under strains of about 2%, x along a and y in the plane of a and b). By those the crystal would be mechanically unstable. These numbers may be far off, and don't count as results."]}, "run_times": {"this_calculation": ["The learned potential PET-OMat, finite-difference Hessian to precondition DFT's relaxation, 7 runs (14 atoms): 9 to 11 s each on 4 vCPUs (Intel Xeon), summing to 70 s.", "VASP, AM05 relaxation in a fixed cell for the elastic constants, 7 runs (14 atoms, 10×10×10 k-mesh, spin-polarised): from 41 min (3 steps) to 7.0 h (9 steps) on 16 vCPUs, summing to 21 h.", "VASP, AM05 single point for the elastic constants (14 atoms, 10×10×10 k-mesh, spin-polarised): 19 min on 16 vCPUs (AMD EPYC).", "Together these used 334 vCPU-hours."]}}